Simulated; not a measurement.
{"formula": "Co2Ni5", "space_group": "C2/c", "property": "magnetic ground state among collinear orders", "method": {"name": "r²SCAN", "program": "dft", "known_error": "On metals of V to Ni other than oxides and halides in our tests, it told rightly whether a magnet has a net moment or is an antiferromagnet in 82 of 96, made strong magnets' net moments 14% too large on average, and gave moments to 13 of 22 that have no magnetic order. Its competing phases and elements may have used one too. Put on one zero, their energies agreed within 0.13 meV per atom in nine of ten, but about one magnetic run in fifty ended in another state."}, "notes": ["The moments are spins alone, and a site's is that within a sphere whose radius is about 0.4 of its atom's shortest bond.", "A label such as Ni1 counts that element's sites, in the structure's order.", "Moments that are too large can reverse the polarisation's sign, as they do in iron.", "r²SCAN puts the magnetic metals Cr, Fe and Co too low in energy beside many of their compounds, so one that has been made can seem unstable, most of all where that element is among its competing phases.", "In our tests r²SCAN made most magnetic metals' net moments too large, a few by over half. A weak moment can be several times too large, and even a large one may not be real."], "caution": "Some of these results are doubtful; see the notes after them.", "values": {"magnetic_order": "ferromagnetic", "kind_of_order_is_decided_in_this_method": true, "net_moment_μB_per_formula_unit": 7.43, "magnetisation_T": 1.17, "site_moments_μB": {"Co": 2.03, "Ni1": 0.81, "Ni2": 0.79, "Ni3": 0.79}, "spin_polarisation_at_fermi_level_percent": -74, "list_of_orders": [{"order": "parallel spins", "energy_meV_per_magnetic_atom": 0}, {"order": "spins opposed in none of the Co–Co pairs at 2.44 Å and 2/5 of the Ni2–Ni3 pairs at 2.47 Å (0.4 to 0.8 μB on Ni)", "energy_meV_per_magnetic_atom": 52}, {"order": "spins opposed in none of the Co–Co pairs at 2.44 Å and 2/5 of the Ni2–Ni3 pairs at 2.47 Å (0.3 to 0.8 μB on Ni)", "energy_meV_per_magnetic_atom": 52}, {"order": "spins opposed in all of the Co–Co pairs at 2.44 Å and none of the Ni2–Ni3 pairs at 2.47 Å (0.4 to 0.7 μB on Ni)", "energy_meV_per_magnetic_atom": 133}]}, "structure": {"cell": {"a": 10.898, "b": 4.296, "c": 6.332, "beta": 93.09}, "sites": [["Co", "8f", 0.0707, 0.161, 0.1068], ["Ni", "4e", 0, 0.6614, 0.25], ["Ni", "8f", 0.1415, 0.337, 0.4649], ["Ni", "8f", 0.2142, 0.1643, 0.8217]], "relaxed_in": "r²SCAN", "starting_structure": "a calculated one from the Alexandria database"}, "ground_state": {"method": "r²SCAN", "program": "dft", "energy_above_hull_meV_per_atom": 30}, "notes_on_the_results": {"notes": ["By their coarse meshes of k-points, the list's energies can be several meV off.", "The polarisation is averaged over about 0.1 eV, and is negative since it favours the minority spin.", "This is the lowest state found from 36 collinear starts. The list's distances and energies, per Co or Ni atom, are from rougher runs with fewer k-points, on the structure relaxed from parallel spins. With the two compared states relaxed and with the full k-points, the best other state lies 51 meV per Co or Ni atom higher. The list leaves out further states, from +94 up."]}}